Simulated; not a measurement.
{"reaction": "SEt2 → SHEt + C2H4", "what": "β-Hydride elimination from Et in diethylsulfur, in the gas", "ligands": {"Et": "ethyl"}, "about": "Each species is calculated as one uncharged molecule in vacuum, in its lowest form found, whatever its form in a real solid, liquid or vapour. Molecules are chosen to fill series, and some have never been made.", "series": ["β-Hydride elimination from Et in MEt2, in the gas", "β-Hydride elimination from X in SX2, in the gas"], "method": {"program": "The DFT code, in Gaussian basis sets, with all electrons and scalar relativity (X2C).", "structures": "Shapes, conformers and spins were searched with the learned potential OrbMol-v2. The lowest few of each spin were then relaxed in PBE0-D3(BJ), which also gave the harmonic vibrations. That used x2c-TZVPPall on C and H, and the energies' basis on other atoms.", "energies": "Single points on those structures, each with a search for lower electronic states, in x2c-TZVPPall (quadruple zeta from K on) with added diffuse functions, and with no counterpoise correction. Open shells are unrestricted, and so is a singlet where that lowers it. Each species has the spin that is lowest in ωB97M-V, which is the main method. ωB97M(2) is a double hybrid.", "CCSD(T)": "On restricted Hartree–Fock orbitals, in x2c-TZVPPall, plus MP2's change on going to x2c-QZVPPall with added diffuse functions. Hf to Hg instead have cc-pwCVTZ-PP and cc-pwCVQZ-PP, with core potentials. The valence is correlated, with any shells just under it, and the rest is frozen. It isn't extrapolated to a complete basis.", "thermal_terms": "An ideal gas at 1 bar, of rigid rotors with PBE0-D3(BJ)'s unscaled harmonic vibrations. The entropy of modes under about 100 cm⁻¹ is damped by Grimme's formula. Only one conformer counts, so entropies and free energies of floppy molecules are rough. All the methods share these terms, and the spin–orbit shift.", "charges_and_bond_orders": "Intrinsic charges and spin populations come from the DFT code's own form of intrinsic atomic orbitals, and bond orders are Wiberg–Mayer indices in similar orbitals.", "spin_orbit_coupling": "Only degenerate radicals' first-order lowering is counted, from their PBE0 orbitals, or for a free atom from the DFT code's built-in PBE atom."}, "check_against_measurements": "This kind of step is unchecked, as the check had no such case. On 16 measured enthalpies of reductive elimination (of H2, CH4, SiH4 or a halogen, mostly from groups 13 and 14), ωB97M-V is off by a mean of 11 kJ/mol (3.7%), and passes the marks that were set beforehand.", "check_of_the_search": "Of 139 random reactions that were searched again, with 2.5 times the effort and other random starts, 0 of 263 species and 2 of 32 saddles came out over 4 kJ/mol lower. The largest fall in a barrier was 41 kJ/mol (13%). The reaction enthalpies moved by a mean of 0.1 kJ/mol (0.04%). That leaves out 1 whose repeat hadn't ended.", "products_less_reactants": {"enthalpy_at_298_K_kJ_per_mol": {"ωB97M-V": 92.0, "PBE0-D3(BJ)": 106.6, "r²SCAN-D4": 97.9, "ωB97M(2)": 93.5, "CCSD(T)": 88.1}, "agreement": "The 5 values agree on its sign. They span 18 kJ/mol, or 20% of ωB97M-V's.", "its_parts_kJ_per_mol": {"ωB97M-V electronic energy": 107.4, "spin–orbit shift": 0.0, "PBE0-D3(BJ) zero-point energy": -19.0, "heating to 298 K": 3.6}, "PBE0-D3(BJ)_entropy_at_298_K_J_per_mol_K": 165, "ωB97M-V_Gibbs_energy_at_1_bar_kJ_per_mol": {"298 K": 43, "500 K": 8, "700 K": -26}, "D3(BJ)_dispersion's_part_of_PBE0's_value_kJ_per_mol": 10.4}, "barrier": {"path": "One step, in the reactant's spin, in which a hydrogen moves from the ligand's β carbon to the centre, through a four-membered ring. No other mechanism was searched, and one may be faster.", "search": "It's the lowest found in 24 tries with the learned potential OrbMol-v2, refined in PBE0-D3(BJ). Only the potential's own saddle, which lies close by, was followed downhill to both sides.", "check_against_measurements": "This reaction counts as unchecked, as the check had too few cases like it. A check on 9 measured activation energies (of β-hydride elimination from alkyls of B, Al and Ga, and of the decay of SiH4, Si2H6 and GeH4) missed its marks, as only 5 gave a saddle in PBE0. With ωB97M-V added for such saddles, 9 of the same cases give one, and ωB97M-V is off by a mean of 10 kJ/mol (6.3%), and most on Si2H6, whose saddle lies under its products. Its changes between like molecules are 83% off, and too few are clear for a verdict.", "from_the_separate_reactants_to_the_saddle_without_tunnelling": {"enthalpy_at_298_K_kJ_per_mol": {"ωB97M-V": 286.6, "PBE0-D3(BJ)": 269.9, "r²SCAN-D4": 250.2, "ωB97M(2)": 286.6, "CCSD(T)": 274.5}, "agreement": "The 5 values agree on its sign. They span 36 kJ/mol, or 13% of ωB97M-V's.", "its_parts_kJ_per_mol": {"ωB97M-V electronic energy": 308.4, "spin–orbit shift": 0.0, "PBE0-D3(BJ) zero-point energy": -22.7, "heating to 298 K": 1.0}, "PBE0-D3(BJ)_entropy_at_298_K_J_per_mol_K": 13, "ωB97M-V_Gibbs_energy_at_1_bar_kJ_per_mol": {"298 K": 283, "500 K": 280, "700 K": 277}, "D3(BJ)_dispersion's_part_of_PBE0's_value_kJ_per_mol": 3.8}, "saddle_in_PBE0-D3(BJ)": {"imaginary_wavenumber_cm⁻¹": 1025, "breaking": [{"bond": "C–H", "length_Å": 1.324, "order": 0.47}, {"bond": "S–C", "length_Å": 2.525, "order": 0.53}], "forming": [{"bond": "S–H", "length_Å": 1.677, "order": 0.47}], "moving_hydrogen's_intrinsic_charge_e": 0.19, "centre's_intrinsic_charge_e": -0.18, "atoms_Å": "S 0.000 0.000 0.000; C 0.805 -1.846 -1.955; C 1.268 -0.680 -1.106; H -0.025 -1.551 -2.599; H 1.613 -2.218 -2.591; H 0.458 -2.669 -1.328; H 1.636 0.145 -1.722; H 2.103 -0.967 -0.458; C -2.071 1.294 1.102; C -1.448 0.452 2.019; H -1.915 2.364 1.209; H -1.314 1.041 0.047; H -3.043 0.995 0.719; H -0.663 0.810 2.670; H -1.790 -0.561 2.177"}}, "rates": {"method": "Transition-state theory for this one path, with no tunnelling or recrossing. It's capped where the step or its reverse would outrun the collisions of hard spheres 5 Å across. It's the forward rate alone, in the high-pressure limit, so a small molecule at a reactor's pressure can be far slower, and a surface far faster. The rates aren't checked against measurements, and an error of 10 kJ/mol changes one 8-fold at 300 °C. The methods share their entropies, whose error can be tenfold too, and isn't in the spread.", "200 °C": {"log10_of_the_rate_per_s": {"ωB97M-V": -18.0, "PBE0-D3(BJ)": -16.1, "r²SCAN-D4": -14.0, "ωB97M(2)": -18.0, "CCSD(T)": -16.6}, "spread_across_methods_in_powers_of_ten": 4.0, "in_ωB97M-V": {"set_by": "the saddle", "ΔH_kJ_per_mol": 288, "log10_of_the_prefactor_of_exp(−ΔH/RT)_per_s": 13.8}}, "300 °C": {"log10_of_the_rate_per_s": {"ωB97M-V": -12.4, "PBE0-D3(BJ)": -10.8, "r²SCAN-D4": -9.1, "ωB97M(2)": -12.4, "CCSD(T)": -11.3}, "spread_across_methods_in_powers_of_ten": 3.3, "in_ωB97M-V": {"set_by": "the saddle", "ΔH_kJ_per_mol": 288, "log10_of_the_prefactor_of_exp(−ΔH/RT)_per_s": 13.9}}, "400 °C": {"log10_of_the_rate_per_s": {"ωB97M-V": -8.4, "PBE0-D3(BJ)": -7.1, "r²SCAN-D4": -5.6, "ωB97M(2)": -8.4, "CCSD(T)": -7.5}, "spread_across_methods_in_powers_of_ten": 2.8, "in_ωB97M-V": {"set_by": "the saddle", "ΔH_kJ_per_mol": 288, "log10_of_the_prefactor_of_exp(−ΔH/RT)_per_s": 14.0}}}, "species": [{"species": "SEt2", "name": "diethylsulfur", "formula": "C4H10S", "spin": "singlet", "starts_relaxed": {"by the learned potential": 32, "by DFT, until clearly higher": 3}, "in_PBE0-D3(BJ)": {"bonds_to_the_centre": [{"ligand": "Et", "count": 2, "distances_Å": {"S–C": 1.807}, "bond_order": 1.0, "relaxed_force_constant_N_per_m": 292, "ligand's_intrinsic_charge_e": -0.04}], "angles_degrees": {"C–S–C": [102]}, "centre's_charge_e": {"intrinsic": 0.07, "Bader": -0.02}, "dipole_moment_D": 1.72, "highest_filled_level_eV": -6.23, "orbital_gap_eV": 6.01, "zero_point_energy_kJ_per_mol": 350.0, "entropy_at_298_K_J_per_mol_K": 344, "strongest_harmonic_infrared_bands_[cm⁻¹,km/mol]": [[1287, 22], [3047, 46], [3062, 32], [3117, 48], [3137, 43]], "atoms_Å": "S 0.000 0.000 0.000; C -1.052 -0.762 -2.483; C 0.185 -0.800 -1.610; H -1.909 -1.196 -1.966; H -1.313 0.260 -2.766; H -0.886 -1.322 -3.407; H 1.048 -0.377 -2.128; H 0.448 -1.829 -1.357; C 0.783 2.397 -1.224; C -0.336 1.714 -0.463; H 0.536 3.446 -1.407; H 1.717 2.355 -0.663; H 0.952 1.928 -2.195; H -1.277 1.763 -1.015; H -0.510 2.210 0.494"}}, {"species": "SHEt", "name": "ethylhydridosulfur", "formula": "C2H6S", "spin": "singlet", "starts_relaxed": {"by the learned potential": 24, "by DFT, until clearly higher": 2}, "in_PBE0-D3(BJ)": {"bonds_to_the_centre": [{"ligand": "H", "count": 1, "distances_Å": {"S–H": 1.342}, "bond_order": 0.97, "relaxed_force_constant_N_per_m": 420, "ligand's_intrinsic_charge_e": 0.11}, {"ligand": "Et", "count": 1, "distances_Å": {"S–C": 1.814}, "bond_order": 1.01, "relaxed_force_constant_N_per_m": 288, "ligand's_intrinsic_charge_e": -0.01}], "angles_degrees": {"C–S–H": [97]}, "centre's_charge_e": {"intrinsic": -0.1, "Bader": 0.03}, "dipole_moment_D": 1.68, "highest_filled_level_eV": -6.79, "orbital_gap_eV": 6.5, "zero_point_energy_kJ_per_mol": 196.8, "entropy_at_298_K_J_per_mol_K": 290, "strongest_harmonic_infrared_bands_[cm⁻¹,km/mol]": [[1304, 16], [1485, 14], [3045, 23], [3120, 15], [3141, 20]], "atoms_Å": "S 0.000 0.000 0.000; H -1.324 -0.133 0.174; C -0.651 -0.642 -2.643; C -0.056 0.434 -1.760; H -0.614 -0.340 -3.693; H -0.107 -1.581 -2.534; H -1.695 -0.828 -2.384; H -0.584 1.382 -1.875; H 0.988 0.618 -2.020"}}, {"species": "C2H4", "name": "ethylene", "formula": "C2H4", "smiles": "C=C", "spin": "singlet"}], "run_times": ["search over shapes, conformers and spins, with the learned potential OrbMol-v2, 3 runs (6 to 15 atoms): 14 to 35 s each on 4 vCPUs (AMD EPYC).", "PBE0-D3(BJ) relaxations and vibrations, in the DFT code, 3 runs (6 to 15 atoms): 10 to 99 s each on 4 vCPUs (AMD EPYC).", "single points in four functionals, with PBE0's charges and bond orders, in the DFT code, 4 runs (6 to 15 atoms): 17 to 153 s each on 4 vCPUs (AMD EPYC).", "CCSD(T) in a triple-zeta basis, and MP2 in a quadruple-zeta one, in the DFT code, 2 runs (15 atoms): 37 to 50 s each on 16 vCPUs (AMD EPYC).", "CCSD(T) in a triple-zeta basis, and MP2 in a quadruple-zeta one, in the DFT code (9 atoms): 14 s on 8 vCPUs (AMD EPYC).", "CCSD(T) in a triple-zeta basis, and MP2 in a quadruple-zeta one, in the DFT code (6 atoms): 5 s on 4 vCPUs (AMD EPYC).", "search for the saddle point, with the learned potential OrbMol-v2 (15 atoms): 193 s on 4 vCPUs (AMD EPYC).", "PBE0-D3(BJ) saddle search and vibrations, in the DFT code (15 atoms): 55 s on 4 vCPUs (AMD EPYC)."]}